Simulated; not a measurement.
{"formula": "Ba3Gd4O9", "space_group": "R32", "property": "magnetic ordering temperature, exchange couplings and magnons", "method": {"name": "r²SCAN fit to collinear orders' energies, with a classical Monte Carlo", "program": "The DFT code and UppASD 6.0.2", "known_error": "Our tests had too few crystals with such spins to give its error."}, "notes": ["These values belong to the calculated collinear order, which may well not be the real one, and another order would have others.", "The couplings are from the energies of collinear orders, with the relaxed crystal held. 13 runs were made, in cells of up to 32 atoms. The k-meshes have 16 to 32 points.", "The model leaves out anisotropy, which can hold a collinear order against a small gain.", "The Curie–Weiss temperature is much rougher than an ordering temperature, and can have the wrong sign where couplings compete.", "A coupling's neighbours are the number of such pairs that an atom of its first site has, on average.", "With the same couplings, quantum spins S would have mean-field and Curie–Weiss temperatures (S + 1)/S times as large as these classical ones.", "The model leaves out the spins' dipolar energy, which matters where they order at a few kelvin.", "An element's sites are numbered as they come in the structure.", "The remaining notes are on the crystal's structure and ground state.", "The gap in r²SCAN is typically 20 to 30% too narrow, by our tests.", "r²SCAN can choose the wrong magnetic order, or give one to a crystal that really has none."], "caution": "Some of these results are doubtful; see the notes after them.", "structure": {"cell": {"a": 6.166, "c": 25.814}, "sites": [["Ba", "3a", 0, 0, 0], ["Ba", "6c", 0, 0, 0.4163], ["Gd", "6c", 0, 0, 0.1557], ["Gd", "6c", 0, 0, 0.2818], ["O", "9d", 0.4266, 0, 0], ["O", "18f", 0.0134, 0.5805, 0.4438]], "relaxed_in": "r²SCAN", "starting_structure": "a calculated one, made by putting other elements into a structure from the Materials Project or the Crystallography Open Database and relaxing it with the learned potential PET-OMat"}, "values": {"neel_temperature_K": null, "mean_field_temperature_K": null, "curie_weiss_temperature_K": -8.0, "model_keeps_the_order": false, "magnon_bandwidth_meV": null, "mean_spins_with_what_they_induce_μB": {"Gd1": 7.0, "Gd2": 7.0}, "chief_couplings": [{"pair": "Gd1–Gd2", "distance_Å": 3.26, "neighbours": 1, "spins": "opposed", "J_meV": -0.53}, {"pair": "Gd1–Gd2", "distance_Å": 4.46, "neighbours": 3, "spins": "parallel", "J_meV": -0.13}, {"pair": "Gd1–Gd1", "distance_Å": 3.6, "neighbours": 3, "spins": "opposed", "J_meV": -0.56}, {"pair": "Gd1–Gd1", "distance_Å": 6.17, "neighbours": 6, "spins": "parallel", "J_meV": -0.01}, {"pair": "Gd2–Gd2", "distance_Å": 4.44, "neighbours": 3, "spins": "opposed", "J_meV": -0.17}]}, "ground_state": {"method": "r²SCAN", "program": "dft", "energy_above_hull_meV_per_atom": 33, "magnetic_order": "antiferromagnetic", "kind_of_order_is_decided_in_this_method": false}, "notes_on_the_results": {"notes": ["They are fitted to E = −Σ J e·e over pairs of unit vectors, so a positive J favours parallel spins. There are 7 couplings, out to 6.4 Å, which take in those of longer bonds. Of the couplings, 2 are too small to tell from none, and taken as none. The fit misses the energies by 0.01 meV per spin, where those energies span 1.6 meV per spin.", "All of one atom's couplings add up to: Gd1 +1.75, Gd2 +0.65 meV. In such a sum each counts as positive where it favours this order. In the model, parallel spins lie 1.6 meV per spin above this order, with the structure held.", "Cooled in UppASD, the model ends in a spiral or canted state, 0.02 meV per spin below this order. That gain is 2.6% of the cooled state's energy. In that state the Gd1–Gd2 pairs at 3.26 Å that are opposed in this order have a mean cosine of −0.68, and the Gd1–Gd2 pairs at 4.46 Å that are parallel in this order have a mean cosine of +0.26.", "In a classical Monte Carlo (UppASD) the cooled state orders at 2.3 K, against 6.3 K in mean field. Since that state isn't the collinear order that was calculated, neither of its temperatures is given as a value.", "The remaining notes are on the crystal's structure and ground state.", "The magnetic order is undecided, since the lowest states are too close to rank with confidence.", "The gap depends on the order: in r²SCAN and on the same k-points, another state, with a net moment of 14.0 μB per formula unit, has a gap that is 0.19 eV narrower."]}, "run_times": {"this_property": ["r²SCAN single point, 9 runs (spin-polarised): from 14 s (16 atoms, 32 k-points) to 35 s (32 atoms, 16 k-points) on 4 vCPUs (AMD EPYC), summing to 3.2 min.", "r²SCAN single point, 4 runs (32 atoms, 16 k-points, spin-polarised): 15 to 24 s each on 16 vCPUs (AMD EPYC), summing to 73 s.", "UppASD, classical Heisenberg Monte Carlo temperature scan with the model's ground state (4 spins and 20 couplings per cell, supercells of some thousands of spins): 25 s on 16 vCPUs (Intel Xeon).", "Together these used 39 vCPU-minutes."]}}